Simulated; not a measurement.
{"material": "MoIr₃ on H-terminated diamond(111)", "family": "contacts to diamond", "design": {"semiconductor": "diamond", "face": "(111)", "contact": "MoIr3", "termination": "H"}, "name": "MoIr₃ on H-terminated diamond(111)", "semiconductor": "diamond", "semiconductor_face": "(111)", "contact": "MoIr3", "contact_structure": "relaxed from COD 1523680", "contact_space_group": "P6_3/mmc", "spin": "none, so any magnetic order is left out", "terminating_element": "H", "segregated_element": null, "method": "Periodic cells of alternating semiconductor and contact, each with two interfaces and its own orientation of the contact, which takes the strain. The learned potential PET-MAD chose each cell's endings and arrangement. Our DFT code then relaxed all but the semiconductor's middle in r²SCAN (PAW, 480 eV). A barrier joins r²SCAN's Fermi level to the bulk's HSE06 band edges through the electrostatic potential in that middle, with spin–orbit coupling in the valence edge. It and the interface energy are means of the cell's two interfaces. The interface energy is against the bulk semiconductor and the strained contact, whose strain energy is the learned potential's, at the chemical potentials given, which are in the middle of any range that is left free, and against the pure element for any added atoms. That with no reservoir has each cell at the potentials that favour it least, of those that the two crystals allow. A relaxation has settled once its forces are under 0.12 eV/Å and the next step promises under 0.03 eV, or once they are under 0.35 eV/Å and two steps have gained under 0.03 eV.", "check_against_measurements": {"summary": "This method failed its comparison with measurements on such contacts. Against published hole barriers of 38 contacts on bare or terminated diamond, it was 0.62 eV off (root mean square), and 0.31 eV too high on average. The difference between two contacts or terminations was 0.66 eV off, which ties with the 0.67 eV of predicting none. Compounds and interface energies are unchecked. That comparison came before terminated faces were made to keep their order, and a rerun of most of those cases was no better. The calculated gap is 5.30 eV, against a measured 5.47 (as quoted by Baumann and Nemanich, Journal of Applied Physics 83, 2072, 1998). So these values are this method's, and aren't known to be a real contact's.", "properties": {}}, "notes": ["with one cell, the barrier is that of the arrangement found, and another search could give a different one", "every interface is clean and at 0 K; the search lets the outer 3 to 4 Å of each crystal mix, which for a reactive metal can take up most or all of the contact, as that may be only 11 Å thick", "the search is short and can miss the lowest arrangement, and the barriers have no image lowering or band bending", "the k-mesh is shifted to leave out the zone's centre, so states at a band's very edge aren't sampled; a negative barrier means that the Fermi level lies in the band, and its size is rough", "VASP supplied the band edges' small steps from the k-mesh to the true extrema, and the spin–orbit shift", "each face has one terminating atom for each of its outer atoms, and the search favoured arrangements that keep that layer on it under the contact"], "electron_barrier_eV": 4.32, "hole_barrier_eV": 0.98, "hse06_band_gap_eV": 5.3, "interface_energy_J_per_m2": 2.3, "interface_energy_with_no_reservoir_J_per_m2": 2.47, "values_are": "means over the cells", "cells_without_a_result": 0, "barrier_standard_error_eV": 0.14, "barrier_standard_error_is": "from the 0.14 eV by which such a contact's cells usually scatter", "chemical_potentials_against_the_elements_eV": {"C": 0.0, "Mo": -0.72, "Ir": -0.24}, "cells": [{"contact_face": "(11-20)", "contact_strains_percent": [5.7, -0.6], "area_angstrom2": 43.9, "formula": "C176H16Ir34Mo10", "electron_barrier_eV": 4.32, "hole_barrier_eV": 0.98, "interface_energy_J_per_m2": 2.3, "k_mesh": [6, 4, 1], "largest_force_eV_per_angstrom": 0.259, "relaxation_settled": true, "thickest_mixed_layer_angstrom": 0.0, "contact_atoms": 44, "contact_atoms_over_3.6_angstrom_from_the_semiconductors": 36, "structure_from_the_learned_potential": {"lattice_angstrom": [[0.0, 4.361, 0.0], [-10.071, 0.0, 0.0], [-1.276, -0.748, 40.878]], "species": ["Ir", "Ir", "Ir", "Ir", "Ir", "Ir", "Mo", "Mo", "Ir", "Ir", "Ir", "Ir", "H", "H", "H", "H", "H", "H", "H", "H", "C", "C", "C", "C", "C", "C", "C", "C", "C", "C", "C", "C", "C", "C", "C", "C", "C", "C", "C", "C", "C", "C", "C", "C", "C", "C", "C", "C", "C", "C", "C", "C", "C", "C", "C", "C", "C", "C", "C", "C", "C", "C", "C", "C", "C", "C", "C", "C", "C", "C", "C", "C", "C", "C", "C", "C", "C", "C", "C", "C", "C", "C", "C", "C", "C", "C", "C", "C", "C", "C", "C", "C", "C", "C", "C", "C", "C", "C", "C", "C", "C", "C", "C", "C", "C", "C", "C", "C", "C", "C", "C", "C", "C", "C", "C", "C", "C", "C", "C", "C", "C", "C", "C", "C", "C", "C", "C", "C", "C", "C", "C", "C", "C", "C", "C", "C", "C", "C", "C", "C", "C", "C", "C", "C", "C", "C", "C", "C", "C", "C", "C", "C", "C", "C", "C", "C", "C", "C", "C", "C", "C", "C", "C", "C", "C", "C", "C", "C", "C", "C", "C", "C", "C", "C", "C", "C", "C", "C", "C", "C", "C", "C", "C", "C", "C", "C", "C", "C", "C", "C", "C", "C", "C", "C", "C", "C", "H", "H", "H", "H", "H", "H", "H", "H", "Ir", "Ir", "Ir", "Ir", "Mo", "Mo", "Ir", "Ir", "Ir", "Ir", "Ir", "Ir", "Ir", "Mo", "Mo", "Ir", "Ir", "Ir", "Ir", "Ir", "Ir", "Mo", "Mo", "Ir", "Ir", "Ir", "Ir", "Ir", "Ir", "Mo", "Mo", "Ir"], "cartesian_positions_angstrom": [[-7.801, 0.016, -16.379], [-6.074, 2.197, -16.372], [-2.755, 0.018, -16.373], [-1.05, 2.198, -16.369], [-3.69, 2.199, -14.988], [-0.112, 0.021, -14.988], [-5.2, 0.022, -14.885], [-8.676, 2.201, -14.89], [-2.619, 0.018, -13.813], [-1.193, 2.201, -13.809], [-7.714, 0.023, -13.769], [-6.167, 2.205, -13.76], [-1.251, 2.176, -11.628], [-2.53, -0.005, -11.628], [-6.287, 2.174, -11.622], [0.002, 4.363, -11.618], [-7.549, 4.357, -11.621], [-3.778, 2.184, -11.616], [-5.024, 4.364, -11.609], [-8.814, 2.183, -11.606], [-10.072, 4.358, -10.516], [-3.778, 2.177, -10.515], [-5.033, -0.004, -10.509], [-8.813, 2.182, -10.506], [-1.258, 2.182, -10.498], [-2.522, -0.004, -10.5], [-6.292, 2.176, -10.491], [-7.556, 4.36, -10.492], [-1.261, 0.725, -10.029], [-2.522, 2.903, -10.026], [-7.554, 2.906, -10.022], [0.0, 2.906, -10.019], [-6.291, 0.718, -10.02], [-8.815, 0.725, -10.021], [-3.778, 0.723, -10.021], [-5.033, 2.907, -10.02], [-10.07, 2.905, -8.471], [-1.262, 0.725, -8.474], [-8.807, 0.728, -8.472], [-3.776, 0.724, -8.47], [-7.554, 2.909, -8.467], [-2.518, 2.905, -8.472], [-6.289, 0.727, -8.464], [-5.032, 2.907, -8.472], [-1.258, 3.63, -7.964], [-8.815, 3.636, -7.958], [-5.03, 1.457, -7.957], [-2.519, 1.453, -7.958], [-6.291, 3.631, -7.958], [-3.776, 3.632, -7.957], [0.0, 1.449, -7.958], [-7.549, 1.455, -7.955], [-1.264, 3.631, -6.423], [-8.814, 3.632, -6.417], [-6.297, 3.634, -6.417], [-2.52, 1.452, -6.418], [-7.552, 1.451, -6.415], [-5.036, 1.45, -6.416], [-3.774, 3.633, -6.415], [-0.005, 1.454, -6.414], [-3.777, 2.18, -5.901], [-1.265, 2.18, -5.903], [-2.516, -0.001, -5.905], [-6.295, 2.181, -5.905], [-5.037, 4.355, -5.904], [-8.812, 2.177, -5.902], [-7.555, -0.003, -5.905], [-0.005, 4.359, -5.905], [-3.777, 2.182, -4.362], [-2.514, 0.001, -4.367], [-6.29, 2.181, -4.368], [-1.255, 2.183, -4.366], [-8.81, 2.182, -4.362], [-7.552, -0.001, -4.368], [-5.033, 4.363, -4.364], [-10.067, 0.001, -4.365], [-3.773, 0.727, -3.851], [-5.036, 2.91, -3.851], [-1.255, 0.728, -3.852], [-2.516, 2.908, -3.851], [-8.808, 0.728, -3.851], [0.002, 2.91, -3.85], [-6.294, 0.729, -3.853], [-7.548, 2.907, -3.852], [-3.777, 0.727, -2.313], [-5.036, 2.907, -2.313], [-1.259, 0.727, -2.313], [-2.518, 2.907, -2.313], [-8.812, 0.727, -2.313], [0.0, 2.907, -2.313], [-6.294, 0.727, -2.313], [-7.553, 2.907, -2.313], [-2.518, 1.454, -1.799], [-3.777, 3.634, -1.799], [0.0, 1.454, -1.799], [-1.259, 3.634, -1.799], [-7.553, 1.454, -1.799], [-8.812, 3.634, -1.799], [-5.036, 1.454, -1.799], [-6.294, 3.634, -1.799], [-2.518, 1.454, -0.257], [-3.777, 3.634, -0.257], [0.0, 1.454, -0.257], [-1.259, 3.634, -0.257], [-7.553, 1.454, -0.257], [-8.812, 3.634, -0.257], [-5.036, 1.454, -0.257], [-6.294, 3.634, -0.257], [-1.259, 2.18, 0.257], [-2.518, 4.361, 0.257], [-8.812, 2.18, 0.257], [0.0, 4.361, 0.257], [-6.294, 2.18, 0.257], [-7.553, 4.361, 0.257], [-3.777, 2.18, 0.257], [-5.036, 4.361, 0.257], [-1.259, 2.18, 1.799], [-2.518, 4.361, 1.799], [-8.812, 2.18, 1.799], [0.0, 4.361, 1.799], [-6.294, 2.18, 1.799], [-7.553, 4.361, 1.799], [-3.777, 2.18, 1.799], [-5.036, 4.361, 1.799], [0.0, 2.907, 2.313], [-1.259, 0.727, 2.313], [-7.553, 2.907, 2.313], [-8.812, 0.727, 2.313], [-5.036, 2.907, 2.313], [-6.294, 0.727, 2.313], [-2.518, 2.907, 2.313], [-3.777, 0.727, 2.313], [-0.002, 2.906, 3.852], [-1.259, 0.729, 3.851], [-7.556, 2.91, 3.852], [-8.813, 0.731, 3.85], [-5.034, 2.91, 3.852], [-6.295, 0.73, 3.852], [-2.516, 2.91, 3.853], [-3.774, 0.726, 3.851], [-3.776, 3.635, 4.372], [-1.257, 3.638, 4.368], [-7.555, 1.456, 4.365], [-2.518, 1.455, 4.366], [-0.0, 1.454, 4.369], [-5.033, 1.454, 4.361], [-8.816, 3.638, 4.362], [-6.294, 3.636, 4.367], [-3.778, 3.637, 5.911], [-1.255, 3.638, 5.906], [-7.553, 1.455, 5.903], [-2.515, 1.456, 5.904], [-10.07, 1.458, 5.906], [-5.037, 1.454, 5.898], [-8.808, 3.636, 5.9], [-6.296, 3.637, 5.906], [-5.039, 0.004, 6.42], [-1.257, 2.183, 6.418], [-2.516, 0.003, 6.42], [-7.553, 0.004, 6.417], [0.006, 0.005, 6.417], [-8.811, 2.184, 6.416], [-6.293, 2.182, 6.415], [-3.778, 2.178, 6.417], [-5.033, 4.358, 7.96], [-8.81, 2.181, 7.958], [0.005, 4.366, 7.957], [-7.55, 0.003, 7.956], [-2.516, 4.363, 7.962], [-1.251, 2.176, 7.961], [-6.3, 2.177, 7.957], [-3.773, 2.182, 7.96], [-7.554, 2.912, 8.47], [-10.065, 2.914, 8.47], [-6.292, 0.724, 8.471], [-8.807, 0.728, 8.469], [-2.513, 2.907, 8.473], [-1.254, 0.722, 8.472], [-3.776, 0.728, 8.471], [-5.038, 2.902, 8.467], [0.0, 2.901, 10.02], [-7.552, 2.905, 10.023], [-6.29, 0.725, 10.019], [-8.812, 0.723, 10.023], [-1.256, 0.722, 10.021], [-2.514, 2.907, 10.028], [-5.034, 2.903, 10.018], [-3.774, 0.725, 10.025], [-8.814, 3.629, 10.49], [-7.55, 1.45, 10.488], [-3.777, 3.631, 10.499], [-2.514, 1.451, 10.5], [0.001, 1.45, 10.511], [-1.254, 3.63, 10.513], [-5.033, 1.451, 10.507], [-6.292, 3.633, 10.508], [-0.002, 1.452, 11.611], [-1.251, 3.63, 11.614], [-5.033, 1.455, 11.608], [-6.286, 3.632, 11.609], [-8.818, 3.624, 11.618], [-7.547, 1.448, 11.619], [-3.782, 3.624, 11.629], [-2.503, 1.449, 11.631], [-7.443, 1.445, 13.756], [-8.978, 3.63, 13.765], [-2.458, 1.446, 13.802], [-3.89, 3.625, 13.807], [-9.96, 1.45, 14.876], [-6.464, 3.633, 14.877], [-1.384, 3.629, 14.975], [-4.963, 1.448, 14.977], [-2.327, 1.448, 16.36], [-4.029, 3.628, 16.364], [-7.345, 1.446, 16.363], [-9.075, 3.626, 16.367], [-6.532, 3.628, 17.698], [-4.873, 1.449, 17.686], [-1.486, 3.63, 17.685], [-9.901, 1.448, 17.699], [-7.381, 1.448, 19.054], [-9.049, 3.629, 19.055], [-2.337, 1.448, 19.062], [-4.018, 3.63, 19.064], [-1.501, 3.63, 20.433], [-9.892, 1.45, 20.433], [-6.54, 3.63, 20.434], [-4.861, 1.45, 20.434], [-2.339, 1.449, 21.806], [-4.021, 3.63, 21.806], [-7.38, 1.449, 21.815], [-9.049, 3.631, 21.814], [-6.532, 3.63, 23.17], [-4.874, 1.451, 23.182], [-1.488, 3.631, 23.183], [-9.903, 1.45, 23.168]]}, "structure_relaxed_in_r2scan": {"lattice_angstrom": [[0.0, 4.361, 0.0], [-10.071, 0.0, 0.0], [-1.283, -0.757, 40.846]], "species": ["Ir", "Ir", "Ir", "Ir", "Ir", "Ir", "Mo", "Mo", "Ir", "Ir", "Ir", "Ir", "H", "H", "H", "H", "H", "H", "H", "H", "C", "C", "C", "C", "C", "C", "C", "C", "C", "C", "C", "C", "C", "C", "C", "C", "C", "C", "C", "C", "C", "C", "C", "C", "C", "C", "C", "C", "C", "C", "C", "C", "C", "C", "C", "C", "C", "C", "C", "C", "C", "C", "C", "C", "C", "C", "C", "C", "C", "C", "C", "C", "C", "C", "C", "C", "C", "C", "C", "C", "C", "C", "C", "C", "C", "C", "C", "C", "C", "C", "C", "C", "C", "C", "C", "C", "C", "C", "C", "C", "C", "C", "C", "C", "C", "C", "C", "C", "C", "C", "C", "C", "C", "C", "C", "C", "C", "C", "C", "C", "C", "C", "C", "C", "C", "C", "C", "C", "C", "C", "C", "C", "C", "C", "C", "C", "C", "C", "C", "C", "C", "C", "C", "C", "C", "C", "C", "C", "C", "C", "C", "C", "C", "C", "C", "C", "C", "C", "C", "C", "C", "C", "C", "C", "C", "C", "C", "C", "C", "C", "C", "C", "C", "C", "C", "C", "C", "C", "C", "C", "C", "C", "C", "C", "C", "C", "C", "C", "C", "C", "C", "C", "C", "C", "C", "C", "H", "H", "H", "H", "H", "H", "H", "H", "Ir", "Ir", "Ir", "Ir", "Mo", "Mo", "Ir", "Ir", "Ir", "Ir", "Ir", "Ir", "Ir", "Mo", "Mo", "Ir", "Ir", "Ir", "Ir", "Ir", "Ir", "Mo", "Mo", "Ir", "Ir", "Ir", "Ir", "Ir", "Ir", "Mo", "Mo", "Ir"], "cartesian_positions_angstrom": [[-7.777, 0.02, -16.355], [-6.07, 2.2, -16.355], [-2.752, 0.02, -16.367], [-1.023, 2.2, -16.367], [-3.668, 2.2, -15.003], [-0.108, 0.02, -15.003], [-5.199, 0.02, -14.894], [-8.647, 2.2, -14.894], [-2.587, 0.019, -13.809], [-1.19, 2.199, -13.81], [-7.753, 0.02, -13.746], [-6.093, 2.2, -13.746], [-1.256, 2.192, -11.63], [-2.512, 0.01, -11.628], [-6.296, 2.176, -11.636], [0.011, 4.361, -11.625], [-7.549, 4.366, -11.636], [-3.782, 2.188, -11.622], [-5.023, 4.366, -11.619], [-8.822, 2.192, -11.625], [-10.065, 4.36, -10.522], [-3.773, 2.183, -10.52], [-5.029, 0.001, -10.517], [-8.813, 2.182, -10.523], [-1.25, 2.183, -10.503], [-2.514, 0.002, -10.502], [-6.289, 2.183, -10.502], [-7.552, 4.364, -10.503], [-1.251, 0.727, -10.035], [-2.512, 2.908, -10.036], [-7.554, 2.908, -10.039], [0.007, 2.912, -10.03], [-6.288, 0.727, -10.04], [-8.81, 0.731, -10.035], [-3.773, 0.73, -10.032], [-5.029, 2.91, -10.033], [-10.066, 2.909, -8.479], [-1.255, 0.729, -8.478], [-8.81, 0.728, -8.481], [-3.774, 0.73, -8.482], [-7.55, 2.907, -8.481], [-2.511, 2.912, -8.478], [-6.291, 0.727, -8.482], [-5.033, 2.909, -8.48], [-1.253, 3.636, -7.966], [-8.806, 3.636, -7.967], [-5.035, 1.455, -7.965], [-2.514, 1.456, -7.967], [-6.295, 3.634, -7.97], [-3.772, 3.637, -7.966], [0.003, 1.457, -7.966], [-7.548, 1.454, -7.971], [-1.251, 3.636, -6.422], [-8.81, 3.636, -6.423], [-6.289, 3.635, -6.426], [-2.515, 1.456, -6.422], [-7.556, 1.455, -6.426], [-5.03, 1.454, -6.421], [-3.776, 3.638, -6.423], [0.006, 1.454, -6.425], [-3.773, 2.185, -5.911], [-1.253, 2.181, -5.913], [-2.514, 0.0, -5.911], [-6.294, 2.18, -5.912], [-5.034, 4.362, -5.91], [-8.811, 2.184, -5.912], [-7.548, 0.001, -5.914], [0.005, 4.365, -5.909], [-3.773, 2.181, -4.371], [-2.516, -0.001, -4.366], [-6.295, 2.181, -4.367], [-1.258, 2.181, -4.368], [-8.81, 2.18, -4.373], [-7.551, -0.001, -4.369], [-5.036, 4.358, -4.369], [-10.072, -0.001, -4.37], [-3.778, 0.728, -3.858], [-5.033, 2.904, -3.856], [-1.257, 0.726, -3.854], [-2.518, 2.906, -3.853], [-8.813, 0.726, -3.858], [0.004, 2.908, -3.857], [-6.292, 0.727, -3.855], [-7.556, 2.907, -3.855], [-3.777, 0.727, -2.313], [-5.036, 2.907, -2.313], [-1.259, 0.727, -2.313], [-2.518, 2.907, -2.313], [-8.812, 0.727, -2.313], [0.0, 2.907, -2.313], [-6.294, 0.727, -2.313], [-7.553, 2.907, -2.313], [-2.518, 1.454, -1.799], [-3.777, 3.634, -1.799], [0.0, 1.454, -1.799], [-1.259, 3.634, -1.799], [-7.553, 1.454, -1.799], [-8.812, 3.634, -1.799], [-5.036, 1.454, -1.799], [-6.294, 3.634, -1.799], [-2.518, 1.454, -0.257], [-3.777, 3.634, -0.257], [0.0, 1.454, -0.257], [-1.259, 3.634, -0.257], [-7.553, 1.454, -0.257], [-8.812, 3.634, -0.257], [-5.036, 1.454, -0.257], [-6.294, 3.634, -0.257], [-1.259, 2.18, 0.257], [-2.518, 4.361, 0.257], [-8.812, 2.18, 0.257], [0.0, 4.361, 0.257], [-6.294, 2.18, 0.257], [-7.553, 4.361, 0.257], [-3.777, 2.18, 0.257], [-5.036, 4.361, 0.257], [-1.259, 2.18, 1.799], [-2.518, 4.361, 1.799], [-8.812, 2.18, 1.799], [0.0, 4.361, 1.799], [-6.294, 2.18, 1.799], [-7.553, 4.361, 1.799], [-3.777, 2.18, 1.799], [-5.036, 4.361, 1.799], [0.0, 2.907, 2.313], [-1.259, 0.727, 2.313], [-7.553, 2.907, 2.313], [-8.812, 0.727, 2.313], [-5.036, 2.907, 2.313], [-6.294, 0.727, 2.313], [-2.518, 2.907, 2.313], [-3.777, 0.727, 2.313], [-0.0, 2.908, 3.856], [-1.26, 0.726, 3.854], [-7.551, 2.908, 3.855], [-8.809, 0.722, 3.855], [-5.033, 2.906, 3.855], [-6.29, 0.725, 3.853], [-2.519, 2.908, 3.857], [-3.778, 0.727, 3.854], [-3.776, 3.635, 4.37], [-1.26, 3.634, 4.371], [-7.549, 1.452, 4.366], [-2.519, 1.453, 4.37], [0.002, 1.451, 4.366], [-5.035, 1.454, 4.371], [-8.81, 3.631, 4.371], [-6.291, 3.634, 4.368], [-3.774, 3.633, 5.912], [-1.263, 3.632, 5.913], [-7.554, 1.451, 5.91], [-2.518, 1.453, 5.913], [-10.071, 1.45, 5.91], [-5.032, 1.454, 5.914], [-8.811, 3.632, 5.914], [-6.292, 3.632, 5.911], [-5.033, -0.001, 6.424], [-1.258, 2.179, 6.424], [-2.518, 0.0, 6.426], [-7.551, -0.003, 6.426], [-0.002, -0.004, 6.428], [-8.813, 2.177, 6.425], [-6.294, 2.179, 6.426], [-3.774, 2.181, 6.426], [-5.035, 4.362, 7.968], [-8.815, 2.178, 7.97], [-0.004, 4.359, 7.973], [-7.55, -0.003, 7.971], [-2.519, 4.362, 7.968], [-1.263, 2.179, 7.966], [-6.288, 2.183, 7.969], [-3.776, 2.182, 7.968], [-7.552, 2.901, 8.48], [-10.075, 2.904, 8.481], [-6.292, 0.731, 8.482], [-8.812, 0.721, 8.481], [-2.518, 2.909, 8.48], [-1.263, 0.728, 8.481], [-3.776, 0.729, 8.48], [-5.031, 2.91, 8.484], [-0.005, 2.907, 10.033], [-7.551, 2.91, 10.039], [-6.288, 0.727, 10.032], [-8.812, 0.727, 10.04], [-1.259, 0.726, 10.03], [-2.515, 2.908, 10.037], [-5.033, 2.908, 10.034], [-3.774, 0.726, 10.036], [-8.817, 3.632, 10.505], [-7.547, 1.454, 10.506], [-3.775, 3.634, 10.511], [-2.515, 1.455, 10.512], [-0.003, 1.455, 10.522], [-1.259, 3.636, 10.523], [-5.031, 1.455, 10.522], [-6.291, 3.637, 10.521], [-0.01, 1.457, 11.624], [-1.263, 3.636, 11.625], [-5.031, 1.457, 11.624], [-6.29, 3.639, 11.623], [-8.818, 3.645, 11.637], [-7.557, 1.472, 11.64], [-3.78, 3.633, 11.636], [-2.521, 1.466, 11.638], [-7.374, 1.444, 13.748], [-9.032, 3.626, 13.749], [-2.469, 1.446, 13.811], [-3.868, 3.626, 13.812], [-9.931, 1.445, 14.896], [-6.48, 3.625, 14.896], [-1.389, 3.626, 15.004], [-4.949, 1.445, 15.005], [-2.306, 1.445, 16.369], [-4.034, 3.625, 16.369], [-7.352, 1.444, 16.357], [-9.059, 3.624, 16.357], [-6.544, 3.624, 17.697], [-4.868, 1.444, 17.686], [-1.473, 3.625, 17.686], [-9.867, 1.444, 17.697], [-7.37, 1.444, 19.06], [-9.042, 3.624, 19.059], [-2.336, 1.444, 19.067], [-4.004, 3.624, 19.067], [-1.496, 3.624, 20.424], [-9.897, 1.444, 20.424], [-6.515, 3.624, 20.424], [-4.845, 1.444, 20.424], [-2.336, 1.444, 21.781], [-4.005, 3.624, 21.781], [-7.37, 1.444, 21.789], [-9.042, 3.624, 21.789], [-6.544, 3.624, 23.151], [-4.868, 1.443, 23.162], [-1.474, 3.624, 23.162], [-9.868, 1.443, 23.151]]}}], "notes_on_the_results": {"notes": ["the search could add or remove atoms at the chemical potentials given, as if from a reservoir, and the interface energy includes what that gained; had the two crystals been their only source, with pure elements left over, the same cells would give 2.47 J/m², or less if those elements reacted in turn"]}, "run_times": ["structure search with the learned potential PET-MAD (236 atoms): 1,569 s on 16 vCPUs (AMD EPYC).", "r²SCAN relaxation in our DFT code (236 atoms): 598 s on 16 vCPUs (Intel Xeon).", "r²SCAN single point in our DFT code (236 atoms): 1,230 s on 16 vCPUs (AMD EPYC)."]}